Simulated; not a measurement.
{"formula": "AsTeS3", "space_group": "P2_1/c", "property": "lattice thermal conductivity", "of": {"temperature_K": 300}, "method": {"name": "harmonic phonons by finite displacements in r²SCAN+rVV10", "program": "Our DFT code for the forces and phonopy 4.13 for the interpolation, with our own scripts for the force constants and sums", "known_error": "In our tests of r²SCAN, 11 of 136 crystals with a measured structure had an imaginary mode, and in 7 crystals whose lowest mode was at 20i to 73i cm⁻¹, VASP's lay within 9 cm⁻¹ of it."}, "notes": ["The values leave out spin–orbit coupling."], "caution": "The crystal's structure or ground state is in some doubt; see the notes after the results.", "values": {"conductivity_W_per_m_K": null}, "structure": {"cell": {"a": 3.569, "b": 16.459, "c": 9.016, "beta": 91.26}, "sites": [["As", "4e", 0.2515, 0.1237, 0.4737], ["Te", "4e", 0.2913, 0.5839, 0.6313], ["S", "4e", 0.2465, 0.7059, 0.9482], ["S", "4e", 0.2528, 0.029, 0.6586], ["S", "4e", 0.2747, 0.0949, 0.0657]], "relaxed_in": "r²SCAN+rVV10", "starting_structure": "a calculated one from the Alexandria database"}, "ground_state": {"method": "r²SCAN+rVV10", "program": "our DFT code", "energy_above_hull_meV_per_atom": 113, "magnetic_order": "none"}, "notes_on_the_results": {"notes": ["No conductivity was calculated, since the Boltzmann equation needs every phonon to be real.", "There are imaginary modes at 2 of the 8 wavevectors that were calculated. The lowest calculated mode is 11i cm⁻¹ at Γ. It has 37% of its kinetic energy on S, 34% on Te and 29% on As, and moves the atoms mostly along c. So the crystal would probably distort at 0 K, unless zero-point motion prevents it. Heat can make such a structure stable, which harmonic phonons can't show. The interpolation between the waves goes down to 54i cm⁻¹, which may be its own error.", "The remaining notes are on the crystal's structure and ground state.", "In r²SCAN+rVV10, a gap as narrow as this crystal's is often half the real one, or less."]}, "run_times": {"this_property": ["Our DFT code, r²SCAN+rVV10 single point, 139 runs: from 20 s (20 atoms, 128 k-points) to 98 s (40 atoms, 64 k-points) on 16 vCPUs (AMD EPYC), summing to 2.3 h.", "phonopy, phonon spectrum and thermal properties from given force constants (20 atoms): 2 s on 4 vCPUs (AMD EPYC).", "phonopy, phonon density of states from given force constants (20 atoms): 2 s on 4 vCPUs (AMD EPYC).", "Together these used 37 vCPU-hours."]}}